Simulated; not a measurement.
{"formula": "Si2(CN2)N2", "space_group": "Aea2", "property": "core-level shift in X-ray photoemission", "of": {"line": "C 1s", "reference": "graphite, in space group 194"}, "method": {"name": "r²SCAN without spin–orbit coupling, with a core electron taken out of one atom in a supercell of 84 atoms, and the valence electrons relaxed (ΔSCF). Our own script subtracts the reference crystal's result", "program": "VASP 6.6.1, with our DFT code and pydefect 0.10.1 for a charged supercell's images", "known_error": "In our tests on 31 lines of mostly covalent crystals with a gap and no oxygen or halogen, it missed the measured shifts by 0.3 eV on average, usually too high, and by about 0.9 in diamond, AlN and ZnS, while in ionic oxides most shifts were about 1 eV too high."}, "notes": ["The hole leaves the supercell charged. The screening part includes a correction of +0.61 eV for its periodic images, with the electrons' permittivity of 2.8 to 4.3 that our DFT code gives in r²SCAN.", "Counted from the valence band's top, as the known error's measurements of such crystals are too, a shift tells as much of that top as of the atom's charge. Counted from the Fermi level, as most spectra are, the line would lie higher by up to that top's real distance from the conduction band. The top is r²SCAN's, whose error differs between kinds of state, so a small shift between two crystals with unlike tops may be the functional's.", "A positive shift is a higher binding energy than the reference's. The initial-state part is from the level's depth in the ground state, and the screening part is positive where the hole is screened less well than in the reference. Satellites, vibrations and surfaces are left out.", "The level's depth is from the crystal's own cell, and the screening part from two runs of the supercell with the same settings, with the hole and without. There the hole's atom is a species of its own, and the others may have softer PAW files.", "The reference was calculated at its measured structure.", "The remaining notes are on the crystal's structure and ground state.", "The gap in r²SCAN is typically 20 to 30% too narrow, by our tests."], "structure": {"cell": {"a": 5.469, "b": 13.925, "c": 4.85}, "sites": [["Si", "8b", 0.0971, 0.2023, 0], ["C", "4a", 0, 0, 0.0489], ["N", "8b", 0.0286, 0.0856, 0.0551], ["N", "8b", 0.1257, 0.2281, 0.6543]], "relaxed_in": "r²SCAN", "starting_structure": "a calculated one from the Materials Project"}, "values": {"binding_energy_from_the_valence_band_top_eV": 285.81, "binding_energy_shift_eV": 1.41, "initial_state_part_eV": -0.07, "screening_part_eV": 1.48, "counted_from": "the valence band's top", "reference_counted_from": "the Fermi level"}, "ground_state": {"method": "r²SCAN", "program": "our DFT code", "energy_above_hull_meV_per_atom": 85, "magnetic_order": "none"}, "run_times": {"this_property": ["Our DFT code, r²SCAN DFPT permittivity and Born charges with their ground state (14 atoms, 75 k-points, 75-point k-mesh for the density and further k-points of its own for the field's response): 10 s on 16 vCPUs (AMD EPYC).", "pydefect, image-charge correction: 2 s on 4 vCPUs (AMD EPYC).", "Its runs, timed or not, include those on its reference."]}}